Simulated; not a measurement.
{"material": "V₃Rh on InGaAs₂(001)", "family": "metallic compounds on III–V and II–VI semiconductors", "design": {"semiconductor": "InGaAs2", "face": "(001)", "contact": "V3Rh"}, "name": "V₃Rh on InGaAs₂(001)", "semiconductor": "InGaAs2", "semiconductor_face": "(001)", "contact": "V3Rh", "contact_structure": "relaxed from COD 1538188", "contact_space_group": "Pm-3n", "spin": "none, so any magnetic order is left out", "terminating_element": null, "segregated_element": null, "method": "Periodic cells of alternating semiconductor and contact, each with two interfaces and its own orientation of the contact, which takes the strain. The learned potential PET-MAD chose each cell's endings and arrangement. Our DFT code then relaxed all but the semiconductor's middle in r²SCAN (PAW, 480 eV). A barrier joins r²SCAN's Fermi level to the bulk's HSE06 band edges through the electrostatic potential in that middle, with spin–orbit coupling in the valence edge. It and the interface energy are means of the cell's two interfaces. The interface energy is against the bulk semiconductor and the strained contact, whose strain energy is the learned potential's, at the chemical potentials given, which are in the middle of any range that is left free, and against the pure element for any added atoms. That with no reservoir has each cell at the potentials that favour it least, of those that the two crystals allow with the difference between the two mixed elements held as given. A relaxation has settled once its forces are under 0.12 eV/Å and the next step promises under 0.03 eV, or once they are under 0.35 eV/Å and two steps have gained under 0.03 eV.", "check_against_measurements": {"summary": "This method failed its comparison with measurements on such contacts. Against 47 published barriers of cleanly laid contacts on III–V crystals, nearly all pure metals and two on an antimony-covered face, it was 0.30 eV off (root mean square), and 0.19 eV too low on average. The difference between two contacts on one crystal was 0.22 eV off, which is worse than the 0.17 eV of predicting none, though the difference between two semiconductors under one metal did beat that. These compounds, the ordered alloys and interface energies are unchecked. So these values are this method's, and aren't known to be a real contact's.", "properties": {}}, "notes": ["with one cell, the barrier is that of the arrangement found, and another search could give a different one", "arsenic's chemical potential is against its layers as r²SCAN relaxed them, which lie much further apart than in grey arsenic", "every interface is clean and at 0 K; the search lets the outer 3 to 4 Å of each crystal mix, which for a reactive metal can take up most or all of the contact, as that may be only 11 Å thick", "the search is short and can miss the lowest arrangement, and the barriers have no image lowering or band bending", "the k-mesh is shifted to leave out the zone's centre, so states at a band's very edge aren't sampled; a negative barrier means that the Fermi level lies in the band, and its size is rough", "VASP supplied the band edges' small steps from the k-mesh to the true extrema, and the spin–orbit shift", "the two mixed elements' chemical potentials differ as the energies of formation of InAs and GaAs do, or as nearly as the contact allows", "InGaAs₂ is an ordered crystal, which stands for the alloy with equal parts"], "caution": "Some of these results are doubtful; see the notes after them.", "electron_barrier_eV": 0.17, "hole_barrier_eV": 0.35, "hse06_band_gap_eV": 0.52, "interface_energy_J_per_m2": 1.03, "interface_energy_with_no_reservoir_J_per_m2": 1.31, "values_are": "means over the cells", "cells_without_a_result": 0, "barrier_standard_error_eV": 0.14, "barrier_standard_error_is": "from the 0.14 eV by which such a contact's cells usually scatter", "chemical_potentials_against_the_elements_eV": {"In": -0.36, "Ga": -0.49, "As": -0.36, "V": -0.24, "Rh": -0.73}, "cells": [{"contact_face": "(100)", "contact_strains_percent": [-2.1, -2.1], "area_angstrom2": 86.3, "formula": "As45Ga20In20Rh27V76", "electron_barrier_eV": 0.17, "hole_barrier_eV": 0.35, "interface_energy_J_per_m2": 1.03, "k_mesh": [4, 4, 1], "largest_force_eV_per_angstrom": 0.082, "relaxation_settled": true, "thickest_mixed_layer_angstrom": 0.3, "contact_atoms": 103, "contact_atoms_over_3.6_angstrom_from_the_semiconductors": 63, "structure_from_the_learned_potential": {"lattice_angstrom": [[4.154, 8.308, 0.0], [-8.308, 4.154, 0.0], [2.682, -1.486, 39.997]], "species": ["Rh", "Rh", "Rh", "Rh", "V", "V", "V", "V", "V", "V", "V", "V", "V", "V", "V", "V", "As", "V", "V", "V", "V", "Rh", "V", "V", "Rh", "Rh", "V", "Rh", "As", "As", "As", "As", "In", "In", "In", "In", "In", "As", "As", "As", "As", "As", "Ga", "Ga", "Ga", "Ga", "Ga", "As", "As", "As", "As", "As", "In", "In", "In", "In", "In", "As", "As", "As", "As", "As", "Ga", "Ga", "Ga", "Ga", "Ga", "As", "As", "As", "As", "As", "In", "In", "In", "In", "In", "As", "As", "As", "As", "As", "Ga", "Ga", "Ga", "Ga", "Ga", "As", "As", "As", "As", "As", "In", "In", "In", "In", "In", "As", "As", "As", "As", "As", "Ga", "Ga", "Ga", "Ga", "Ga", "As", "V", "Rh", "V", "As", "V", "V", "Rh", "Rh", "As", "As", "V", "As", "V", "V", "V", "V", "V", "V", "V", "V", "V", "V", "V", "Rh", "V", "Rh", "Rh", "Rh", "V", "V", "V", "V", "V", "V", "V", "V", "Rh", "Rh", "Rh", "Rh", "V", "V", "V", "V", "V", "V", "V", "V", "V", "V", "V", "V", "V", "V", "V", "V", "Rh", "Rh", "Rh", "Rh", "V", "V", "V", "V", "V", "V", "V", "V", "Rh", "Rh", "Rh", "Rh", "V", "V", "V", "V", "V", "V", "V", "V"], "cartesian_positions_angstrom": [[-1.687, 9.278, -15.621], [0.389, 3.03, -15.556], [-3.762, 5.09, -15.517], [2.489, 7.138, -15.523], [-0.11, 7.153, -15.519], [0.961, 9.268, -15.508], [-5.317, 7.172, -15.492], [-6.366, 5.087, -15.49], [-4.278, 9.237, -15.487], [-1.172, 5.11, -15.471], [-3.243, 11.33, -15.463], [-2.202, 3.024, -15.461], [-0.673, 0.937, -14.383], [-2.686, 7.187, -14.345], [1.397, 5.108, -14.307], [-4.797, 3.016, -14.293], [-0.555, 8.702, -13.429], [-4.791, 5.717, -13.169], [-7.005, 6.537, -13.176], [-0.72, 3.49, -13.163], [-2.809, 9.58, -13.128], [-4.972, 8.285, -13.106], [-2.716, 4.726, -13.087], [1.659, 7.706, -13.085], [-6.816, 3.952, -13.081], [-0.543, 6.147, -13.057], [-4.77, 10.856, -13.06], [-2.803, 2.073, -12.967], [-3.01, 7.155, -11.918], [-0.64, 0.909, -11.928], [-4.615, 3.604, -11.822], [1.173, 4.546, -11.818], [-6.101, 6.179, -10.459], [-2.21, 10.136, -10.445], [2.04, 6.654, -10.343], [-2.071, 2.652, -10.157], [-1.978, 5.578, -10.005], [-0.078, 10.331, -8.72], [-4.19, 10.42, -8.708], [0.112, 2.121, -8.697], [-4.171, 6.178, -8.622], [0.085, 6.288, -8.588], [-4.222, 4.094, -7.282], [-4.159, 8.322, -7.322], [-0.004, 0.032, -7.323], [0.082, 4.146, -7.265], [-0.006, 8.353, -7.254], [-6.268, 4.145, -5.908], [2.121, 4.155, -5.898], [2.088, 8.316, -5.925], [-2.074, 4.146, -5.961], [-2.094, 8.318, -5.927], [-2.077, 10.385, -4.323], [-6.231, 6.231, -4.323], [2.077, 6.231, -4.323], [-2.077, 2.077, -4.323], [-2.077, 6.231, -4.323], [-4.154, 2.077, -2.726], [-4.154, 6.231, -2.726], [-4.154, 10.385, -2.726], [0.0, 2.077, -2.726], [0.0, 6.231, -2.726], [-4.154, 4.154, -1.363], [-4.154, 8.308, -1.363], [0.0, 0.0, -1.363], [0.0, 4.154, -1.363], [0.0, 8.308, -1.363], [-6.231, 4.154, 0.0], [2.077, 4.154, 0.0], [2.077, 8.308, 0.0], [-2.077, 4.154, 0.0], [-2.077, 8.308, 0.0], [-2.077, 10.385, 1.597], [-6.231, 6.231, 1.597], [2.077, 6.231, 1.597], [-2.077, 2.077, 1.597], [-2.077, 6.231, 1.597], [-4.154, 2.077, 3.195], [-4.154, 6.231, 3.195], [-4.154, 10.385, 3.195], [0.0, 2.077, 3.195], [0.0, 6.231, 3.195], [-4.154, 4.154, 4.557], [-4.154, 8.308, 4.557], [0.0, 0.0, 4.557], [0.0, 4.154, 4.557], [0.0, 8.308, 4.557], [-6.254, 4.201, 5.94], [2.11, 4.126, 5.931], [2.11, 8.333, 5.946], [-2.075, 4.137, 5.941], [-2.117, 8.225, 5.902], [-2.222, 10.337, 7.384], [2.18, 6.225, 7.484], [-2.163, 6.184, 7.571], [-1.916, 2.093, 7.585], [-6.174, 6.259, 7.62], [-4.248, 2.132, 8.808], [0.041, 6.324, 8.963], [0.129, 2.158, 9.299], [-4.14, 10.258, 9.253], [-4.143, 6.126, 9.403], [-0.071, 8.453, 10.2], [-7.456, 4.057, 10.373], [-4.973, 3.878, 10.388], [0.178, 4.544, 10.577], [-4.557, 8.202, 10.678], [-2.256, 1.647, 11.385], [-4.215, 10.267, 12.338], [1.965, 4.498, 12.395], [-0.242, 2.944, 12.449], [-1.93, 6.631, 12.46], [-2.06, 4.095, 12.48], [-4.04, 5.356, 12.472], [-0.293, 0.396, 12.562], [-4.185, 2.765, 12.563], [1.921, 6.991, 12.612], [-2.037, 9.56, 12.606], [-0.032, 8.345, 12.687], [-6.281, 6.227, 12.791], [-6.346, 3.69, 13.497], [-4.058, 7.792, 13.489], [-0.037, 5.593, 13.646], [-2.192, 1.525, 13.862], [-2.614, 5.696, 14.809], [2.56, 5.625, 14.842], [-1.605, 7.774, 14.827], [-3.679, 3.629, 14.89], [3.581, 7.742, 14.9], [1.527, 3.611, 14.89], [0.449, 1.503, 14.912], [-1.089, 3.589, 14.915], [-0.561, 9.884, 14.929], [-3.164, 9.873, 14.887], [-5.188, 5.687, 14.941], [1.018, 7.713, 14.996], [-6.275, 3.622, 16.028], [-2.124, 1.529, 16.159], [-4.176, 7.766, 16.03], [-0.042, 5.652, 16.069], [-4.189, 5.173, 17.282], [-0.039, 3.083, 17.297], [-2.112, 9.32, 17.28], [2.058, 7.216, 17.332], [-4.197, 2.582, 17.3], [-0.034, 0.477, 17.292], [-2.111, 6.72, 17.247], [2.047, 4.638, 17.27], [-6.266, 6.198, 17.294], [-2.109, 4.126, 17.295], [-4.173, 10.342, 17.265], [-0.029, 8.264, 17.271], [-6.266, 3.605, 18.456], [-2.111, 1.523, 18.488], [-4.183, 7.757, 18.448], [-0.034, 5.676, 18.456], [-2.625, 5.693, 19.679], [1.526, 3.614, 19.68], [-0.548, 9.843, 19.686], [3.609, 7.764, 19.696], [-3.67, 3.603, 19.699], [0.482, 1.525, 19.688], [-1.593, 7.751, 19.671], [2.565, 5.671, 19.688], [-5.228, 5.683, 19.682], [-1.075, 3.606, 19.694], [-3.149, 9.836, 19.678], [1.0, 7.759, 19.69], [-6.264, 3.603, 20.895], [-2.108, 1.528, 20.925], [-4.186, 7.757, 20.894], [-0.033, 5.681, 20.905], [-4.191, 5.165, 22.081], [-0.035, 3.09, 22.092], [-2.111, 9.316, 22.081], [2.056, 7.237, 22.066], [-4.188, 2.562, 22.105], [-0.032, 0.499, 22.104], [-2.113, 6.724, 22.093], [2.042, 4.639, 22.094], [-6.267, 6.203, 22.081], [-2.11, 4.125, 22.093], [-4.172, 10.347, 22.092], [-0.03, 8.276, 22.088], [-6.263, 3.603, 23.263], [-2.103, 1.55, 23.295], [-4.194, 7.755, 23.28], [-0.042, 5.67, 23.268]]}, "structure_relaxed_in_r2scan": {"lattice_angstrom": [[4.154, 8.308, 0.0], [-8.308, 4.154, 0.0], [2.663, -1.48, 40.055]], "species": ["Rh", "Rh", "Rh", "Rh", "V", "V", "V", "V", "V", "V", "V", "V", "V", "V", "V", "V", "As", "V", "V", "V", "V", "Rh", "V", "V", "Rh", "Rh", "V", "Rh", "As", "As", "As", "As", "In", "In", "In", "In", "In", "As", "As", "As", "As", "As", "Ga", "Ga", "Ga", "Ga", "Ga", "As", "As", "As", "As", "As", "In", "In", "In", "In", "In", "As", "As", "As", "As", "As", "Ga", "Ga", "Ga", "Ga", "Ga", "As", "As", "As", "As", "As", "In", "In", "In", "In", "In", "As", "As", "As", "As", "As", "Ga", "Ga", "Ga", "Ga", "Ga", "As", "As", "As", "As", "As", "In", "In", "In", "In", "In", "As", "As", "As", "As", "As", "Ga", "Ga", "Ga", "Ga", "Ga", "As", "V", "Rh", "V", "As", "V", "V", "Rh", "Rh", "As", "As", "V", "As", "V", "V", "V", "V", "V", "V", "V", "V", "V", "V", "V", "Rh", "V", "Rh", "Rh", "Rh", "V", "V", "V", "V", "V", "V", "V", "V", "Rh", "Rh", "Rh", "Rh", "V", "V", "V", "V", "V", "V", "V", "V", "V", "V", "V", "V", "V", "V", "V", "V", "Rh", "Rh", "Rh", "Rh", "V", "V", "V", "V", "V", "V", "V", "V", "Rh", "Rh", "Rh", "Rh", "V", "V", "V", "V", "V", "V", "V", "V"], "cartesian_positions_angstrom": [[-1.669, 9.262, -15.574], [0.393, 3.036, -15.506], [-3.752, 5.109, -15.472], [2.5, 7.163, -15.531], [-0.105, 7.165, -15.52], [0.943, 9.29, -15.487], [-5.331, 7.19, -15.51], [-6.342, 5.078, -15.496], [-4.298, 9.252, -15.507], [-1.153, 5.1, -15.475], [-3.235, 11.332, -15.496], [-2.218, 3.051, -15.453], [-0.66, 0.934, -14.417], [-2.664, 7.212, -14.352], [1.439, 5.175, -14.281], [-4.802, 2.964, -14.276], [-0.58, 8.709, -13.295], [-4.811, 5.71, -13.157], [-6.984, 6.578, -13.158], [-0.693, 3.491, -13.104], [-2.811, 9.602, -13.154], [-4.956, 8.287, -13.166], [-2.715, 4.723, -13.027], [1.643, 7.738, -13.115], [-6.84, 3.956, -13.163], [-0.542, 6.142, -13.118], [-4.784, 10.864, -13.0], [-2.799, 2.098, -12.984], [-3.052, 7.147, -11.938], [-0.588, 0.921, -11.976], [-4.648, 3.625, -11.811], [1.211, 4.581, -11.802], [-6.104, 6.195, -10.444], [-2.239, 10.098, -10.448], [2.082, 6.683, -10.315], [-2.073, 2.625, -10.201], [-2.0, 5.572, -10.043], [-0.085, 10.32, -8.739], [-4.178, 10.416, -8.659], [0.098, 2.11, -8.694], [-4.171, 6.174, -8.607], [0.07, 6.288, -8.617], [-4.226, 4.082, -7.285], [-4.154, 8.309, -7.297], [-0.003, 0.036, -7.298], [0.08, 4.156, -7.28], [-0.007, 8.346, -7.261], [-6.264, 4.146, -5.901], [2.112, 4.155, -5.898], [2.079, 8.313, -5.922], [-2.075, 4.146, -5.965], [-2.086, 8.317, -5.921], [-2.077, 10.385, -4.323], [-6.231, 6.231, -4.323], [2.077, 6.231, -4.323], [-2.077, 2.077, -4.323], [-2.077, 6.231, -4.323], [-4.154, 2.077, -2.726], [-4.154, 6.231, -2.726], [-4.154, 10.385, -2.726], [0.0, 2.077, -2.726], [0.0, 6.231, -2.726], [-4.154, 4.154, -1.363], [-4.154, 8.308, -1.363], [0.0, 0.0, -1.363], [0.0, 4.154, -1.363], [0.0, 8.308, -1.363], [-6.231, 4.154, 0.0], [2.077, 4.154, 0.0], [2.077, 8.308, 0.0], [-2.077, 4.154, 0.0], [-2.077, 8.308, 0.0], [-2.077, 10.385, 1.597], [-6.231, 6.231, 1.597], [2.077, 6.231, 1.597], [-2.077, 2.077, 1.597], [-2.077, 6.231, 1.597], [-4.154, 2.077, 3.195], [-4.154, 6.231, 3.195], [-4.154, 10.385, 3.195], [0.0, 2.077, 3.195], [0.0, 6.231, 3.195], [-4.154, 4.154, 4.557], [-4.154, 8.308, 4.557], [0.0, 0.0, 4.557], [0.0, 4.154, 4.557], [0.0, 8.308, 4.557], [-6.245, 4.187, 5.93], [2.111, 4.146, 5.918], [2.102, 8.324, 5.927], [-2.08, 4.156, 5.928], [-2.109, 8.224, 5.895], [-2.174, 10.328, 7.4], [2.181, 6.233, 7.498], [-2.185, 6.193, 7.581], [-1.938, 2.093, 7.543], [-6.185, 6.264, 7.583], [-4.211, 2.11, 8.854], [0.028, 6.253, 8.964], [0.104, 2.136, 9.221], [-4.124, 10.273, 9.227], [-4.165, 6.165, 9.394], [-0.073, 8.375, 10.189], [-7.476, 4.073, 10.336], [-4.983, 3.906, 10.401], [0.173, 4.446, 10.558], [-4.592, 8.236, 10.691], [-2.218, 1.69, 11.438], [-4.252, 10.34, 12.438], [1.97, 4.479, 12.438], [-0.232, 3.024, 12.578], [-1.913, 6.656, 12.474], [-2.074, 4.121, 12.519], [-4.033, 5.404, 12.517], [-0.116, 0.488, 12.622], [-4.183, 2.772, 12.608], [1.885, 7.013, 12.646], [-2.078, 9.582, 12.618], [-0.033, 8.407, 12.671], [-6.294, 6.187, 12.776], [-6.309, 3.689, 13.565], [-4.032, 7.816, 13.565], [-0.058, 5.63, 13.732], [-2.168, 1.488, 13.874], [-2.612, 5.722, 14.837], [2.536, 5.661, 14.88], [-1.605, 7.812, 14.868], [-3.693, 3.63, 14.916], [3.568, 7.77, 14.927], [1.532, 3.617, 14.938], [0.445, 1.53, 14.978], [-1.106, 3.596, 14.957], [-0.595, 9.921, 14.96], [-3.164, 9.888, 14.912], [-5.207, 5.715, 14.952], [0.997, 7.751, 15.004], [-6.296, 3.652, 16.08], [-2.143, 1.543, 16.207], [-4.179, 7.784, 16.074], [-0.051, 5.67, 16.123], [-4.21, 5.197, 17.303], [-0.058, 3.107, 17.353], [-2.13, 9.343, 17.319], [2.034, 7.241, 17.341], [-4.218, 2.6, 17.337], [-0.051, 0.504, 17.343], [-2.126, 6.745, 17.304], [2.039, 4.649, 17.32], [-6.269, 6.214, 17.333], [-2.12, 4.149, 17.319], [-4.179, 10.362, 17.295], [-0.034, 8.276, 17.319], [-6.286, 3.624, 18.512], [-2.137, 1.55, 18.536], [-4.202, 7.778, 18.504], [-0.041, 5.698, 18.51], [-2.635, 5.707, 19.724], [1.52, 3.628, 19.734], [-0.562, 9.862, 19.736], [3.595, 7.785, 19.744], [-3.686, 3.619, 19.737], [0.474, 1.538, 19.741], [-1.61, 7.763, 19.723], [2.548, 5.686, 19.736], [-5.235, 5.702, 19.728], [-1.085, 3.622, 19.741], [-3.165, 9.845, 19.723], [0.99, 7.774, 19.734], [-6.282, 3.621, 20.927], [-2.12, 1.546, 20.95], [-4.195, 7.774, 20.938], [-0.044, 5.694, 20.945], [-4.215, 5.183, 22.144], [-0.054, 3.102, 22.161], [-2.131, 9.334, 22.14], [2.031, 7.262, 22.14], [-4.2, 2.58, 22.138], [-0.052, 0.512, 22.154], [-2.119, 6.733, 22.13], [2.037, 4.661, 22.142], [-6.272, 6.221, 22.151], [-2.117, 4.136, 22.147], [-4.19, 10.367, 22.148], [-0.029, 8.288, 22.142], [-6.277, 3.631, 23.293], [-2.121, 1.569, 23.35], [-4.207, 7.764, 23.318], [-0.05, 5.68, 23.313]]}}], "notes_on_the_results": {"notes": ["in cell 1 the two interfaces together are rich in the semiconductor's anions, as the search could choose among a face's endings and add atoms; a real contact with fewer to draw on could have another barrier", "at electron barriers under 0.17 eV the Fermi level is inside r²SCAN's own conduction band, whose electrons may hold the barrier up", "the search could add or remove atoms at the chemical potentials given, as if from a reservoir, and the interface energy includes what that gained; had the two crystals been their only source, with pure elements left over or the alloy's proportions shifted, the same cells would give 1.31 J/m², or less if those elements reacted in turn", "along (001) this ordered alloy is a stack of pure planes, and the search tried only three of each face's four endings, so which parent compound's layer meets the contact, and a surplus of up to a plane, may come from that limit or from only a slight preference", "the calculated gap is 0.2 to 0.4 eV narrower than the measured one"]}, "run_times": ["structure search with the learned potential PET-MAD, 2 runs (177 to 188 atoms): 722 to 1,345 s each on 16 vCPUs (AMD EPYC, Intel Xeon).", "r²SCAN relaxation in our DFT code (188 atoms): 844 s on 60 vCPUs (Intel Xeon).", "r²SCAN single point in our DFT code (188 atoms): 800 s on 60 vCPUs (AMD EPYC)."]}